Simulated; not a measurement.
{"formula": "TlSbS2", "space_group": "P2/c", "property": "the electronic and static permittivities, Born charges and optical vibrations at Γ", "method": {"name": "the dielectric response, starting from the crystal as relaxed in BLYP", "program": "our DFT code", "run_in": "BLYP", "as_run": ["Our DFT code calculated the response to a field and the vibrations at Γ by perturbation theory in BLYP, for the relaxed crystal."], "by_quantity": ["birefringence: BLYP, of the electrons alone, at long wavelengths; in size", "refractive index: BLYP, of the electrons alone, at long wavelengths"], "in_general": "Perturbation theory gives the electronic permittivity and, except in most magnets, the Born charges. Where it can't take the ground state's functional, another stands in. Harmonic vibrations give the ions' part. Against measurements, r²SCAN's electronic permittivity was typically 5% off (HSE06's 2%), at worst 31% high or 66% low, and the top frequency 3%. Across 120 crystals, r²SCAN's static permittivity was typically 4% off below 20, and 21% above. Our DFT code gives the electrons' response and force constants. A repeat uses VASP. Our own scripts take slopes where runs give only forces or Berry phases, impose symmetry and sum rules, find the modes, and apply Gonze and Lee's formulas."}, "notes": ["Our DFT code calculated the response to a field and the vibrations at Γ by perturbation theory in BLYP, for the relaxed crystal."], "caution": "Some of these results are doubtful; see the notes after them.", "values": {"electronic_permittivity": 6.61, "static_permittivity": null, "refractive_index": 2.571, "birefringence": 0.988, "lowest_optical_vibration_at_Γ_in_cm⁻¹": 15, "highest_vibration_at_Γ_without_the_longitudinal_shift_in_cm⁻¹": 314, "highest_vibration_at_Γ_with_the_longitudinal_shift_in_cm⁻¹": 323}, "structure": {"cell": {"a": 6.611, "b": 6.977, "c": 13.445, "beta": 113.9}, "sites": [["Tl", "4g", 0.1314, 0.2359, 0.1252], ["Sb", "4g", 0.4111, 0.3269, 0.8685], ["S", "4g", 0.2219, 0.3112, 0.6469], ["S", "4g", 0.3653, 0.3256, 0.3837]], "relaxed_in": "BLYP", "starting_structure": "a measured one from the Crystallography Open Database"}, "notes_on_the_results": {"notes": ["Electronic permittivity ε∞, with the ions held: 4.41 along b, and from 5.88 to 9.54 in the plane of a and c, with a mean of 6.61. Well below the gap and above the vibrations, the mean gives a refractive index of 2.571, and the birefringence is 0.988. Light that passes straight through the layers has indices of 2.424 and 3.088, which differ by 0.664.", "Born charges in e, as means over directions: Tl +1.89 (principal values +1.45, +1.78 and +2.44), Sb +2.77 (principal values +0.80, +1.97 and +5.56), S1 −2.39 (principal values −3.82, −2.01 and −1.34), S2 −2.27 (principal values −3.61, −2.23 and −0.98).", "The static permittivity is too unsure to count as a result. A polar vibration, at 19 cm⁻¹, is too near zero to tell whether the crystal would distort, since for such a vibration a real frequency under 20 cm⁻¹ can't be told from an imaginary one. As calculated, the static permittivity would be 8.53 along b, and from 20.6 to 255 in the plane of a and c, with a mean of 94.8. The polar vibrations' mean frequency, weighted by what each adds and taken over inverse squares, is only roughly 23 cm⁻¹.", "Optical vibrations at Γ, without the longitudinal shift, run from 15 to 314 cm⁻¹, and number 45. The lowest one's kinetic energy is 71% Tl and 22% Sb, and the highest one's 80% S and 20% Sb. With the field that a long polar wave brings, the highest frequency in any direction is 323 cm⁻¹."], "on_the_method": {"caveats": ["The static permittivity is too unsure to count as a result. A polar vibration, at 19 cm⁻¹, is too near zero to tell whether the crystal would distort, since for such a vibration a real frequency under 20 cm⁻¹ can't be told from an imaginary one."]}}, "run_times": {"this_calculation": ["Our DFT code, BLYP DFPT Γ-point phonons, permittivity and Born charges with their ground state (16 atoms, 32 k-points, further k-points of its own for the field's response): 64 s on 16 vCPUs (AMD EPYC).", "Our DFT code, BLYP DFPT Γ-point phonons with their ground state (16 atoms, 108 k-points): 62 s on 16 vCPUs (AMD EPYC).", "Together these used 34 vCPU-minutes."]}}